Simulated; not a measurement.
{"material": "amorphous Al₅₂Si₃₄Mg₁₄ oxide", "family": "silicate glasses and oxynitrides", "design": {"base": "Al", "second": "Si", "second_percent": 34, "third": "Mg", "third_percent": 14, "fourth": null, "fourth_percent": 0, "nitrogen": 0}, "nominal_atomic_percent": {"Al": 20.0, "Mg": 5.38, "O": 61.54, "Si": 13.08}, "method": "One cell of this glass, which learned potentials quenched from the melt and DFT then relaxed. One cell's values scatter about the glass's. Springs kept the hot anions from pairing. So fast a quench leaves more disorder than a real glass has, and the composition may really crystallise or unmix. VASP then calculated the cells in r²SCAN+rVV10 at one k-point, without spin. A cell counts as relaxed if no force is over 0.15 eV/Å. A learned potential proposes how the ions follow a strain or a field, and directions in which it slides are pinned. That can leave one cell's modulus a fifth too high. The moduli are Voigt's averages, an upper bound. Neighbours are counted within 1.32 times the cation's usual distance to its three nearest anions, and their means are over the cations. The mean bond length averages each kind of bond's median. The formation energy is from the elements' crystals and molecules, whose runs had their own cutoff and k-meshes, with no correction. The electrons' responses are plain r²SCAN's. The spectrum is of independent electrons on a finer mesh, with the empty bands raised by HSE06's shift. Tauc's line is fitted where α is 30,000 to 200,000 per cm, and no gap is given where it ends well below the cells' lowest transitions. The index is at 633 nm, from ε∞ in a finite field, with that spectrum's dispersion.", "check_against_measurements": {"summary": "Against measurements on dense films and bulk glasses of oxides and oxynitrides, this method's mean error, and its root-mean-square error in a change, were: density 1% low and 5% (45 cases); Young's modulus 18% low and 21% (29 cases); index 1% high and 3% (34 cases); dielectric constant κ 3% low and 37% (76 cases); Tauc gap 13% low and 23% (31 cases, and 1 with no value). Over amorphous materials of all sorts, they were 1% high and 2% for 50 bond lengths, and 1% high and 13% for 53 coordination numbers. No formation energy or thermal conductivity was compared.", "properties": {"density": {"bar": "met", "least_change_taken_as_resolved": "12%"}, "Young's modulus": {"bar": "missed, with an error in a change of 21% (23% among films), against a bar of 11% and 64% for predicting no change", "least_change_taken_as_resolved": "26%"}, "refractive index": {"bar": "missed, with an error in a change of 4.1% among films, against a bar of 3.5% and 19% for predicting no change", "least_change_taken_as_resolved": "7%"}, "dielectric constant κ": {"bar": "missed, with an error in a change of 37% (45% among films), against a bar of 15% and 90% for predicting no change", "least_change_taken_as_resolved": "45%"}, "Tauc gap": {"bar": "missed, with an error in a change of 23%, against a bar of 9% and 39% for predicting no change", "least_change_taken_as_resolved": "26%"}, "mean bond length": {"bar": "missed, with an error in a change of 2.7% among films, against a bar of 2% and 22% for predicting no change", "least_change_taken_as_resolved": "4%"}, "mean coordination number": {"bar": "missed, with an error in a change of 13% (15% among films), against a bar of 10% and 69% for predicting no change", "least_change_taken_as_resolved": "17%"}}}, "atoms_in_the_cell": {"Al": 20, "Mg": 6, "O": 62, "Si": 13}, "density_g_per_cm3": 2.797, "youngs_modulus_gpa": 117.64, "mean_coordination": 4.462, "mean_bond_length_angstrom": 1.804, "formation_energy_ev_per_atom": -3.093, "bulk_modulus_gpa": 84.99, "shear_modulus_gpa": 46.34, "failures": [], "structure_from_the_learned_potential": {"cubic_cell_side_angstrom": 10.668, "positions_angstrom": {"Al": [[6.685, 2.845, 6.79], [1.365, 0.58, 1.158], [6.553, 5.834, 2.176], [8.882, 4.502, 6.11], [9.588, 4.231, 2.735], [0.486, 3.026, 0.132], [4.818, 0.462, 7.837], [1.763, 5.139, 1.873], [3.644, 3.419, 7.214], [3.34, 4.136, 10.453], [3.408, 9.726, 5.256], [1.725, 1.187, 6.371], [4.486, 6.811, 4.507], [6.276, 2.423, 9.817], [10.658, 10.44, 4.896], [5.922, 0.572, 4.39], [6.238, 5.497, 6.585], [2.03, 8.221, 1.146], [4.907, 8.628, 2.554], [1.485, 5.696, 6.543]], "Mg": [[0.602, 3.483, 4.977], [5.218, 8.301, 7.462], [4.735, 9.575, 10.358], [10.006, 9.4, 2.211], [9.691, 1.642, 7.744], [7.271, 3.109, 3.952]], "O": [[0.594, 8.891, 3.755], [9.166, 9.629, 5.332], [3.511, 1.63, 7.013], [6.221, 6.157, 0.524], [1.28, 1.198, 8.122], [2.062, 2.085, 4.783], [8.356, 0.253, 1.418], [10.226, 6.501, 3.873], [10.171, 3.103, 9.332], [8.23, 5.591, 2.698], [3.886, 5.231, 4.113], [8.618, 0.058, 8.308], [6.063, 1.114, 0.238], [9.816, 4.224, 0.832], [4.009, 8.162, 9.029], [4.128, 0.427, 4.312], [3.534, 4.696, 1.624], [2.403, 0.799, 2.464], [5.969, 4.272, 2.712], [3.888, 8.459, 4.113], [10.572, 1.636, 1.154], [2.393, 4.21, 6.373], [8.933, 5.623, 9.477], [8.104, 8.075, 8.963], [1.772, 10.221, 5.614], [1.658, 6.901, 2.407], [6.322, 6.057, 8.672], [6.56, 9.629, 4.401], [6.478, 1.813, 5.406], [4.052, 2.707, 3.205], [8.712, 8.088, 2.241], [4.449, 9.857, 6.638], [5.191, 6.814, 6.112], [8.023, 6.02, 7.026], [10.083, 0.461, 3.288], [2.117, 6.576, 7.895], [0.745, 4.207, 2.931], [6.057, 9.811, 8.765], [7.039, 4.404, 5.477], [10.632, 1.322, 5.937], [0.913, 9.583, 1.019], [5.588, 7.041, 3.026], [1.822, 6.827, 5.161], [5.993, 1.813, 8.171], [1.644, 4.355, 0.255], [3.097, 3.122, 8.968], [5.977, 9.611, 1.534], [8.392, 3.119, 7.192], [5.189, 3.848, 10.255], [1.886, 7.218, 10.43], [9.31, 3.833, 4.482], [8.592, 2.706, 2.47], [7.883, 7.404, 4.677], [1.887, 1.713, 10.56], [5.283, 4.072, 7.184], [6.419, 1.231, 2.861], [10.587, 4.946, 6.391], [7.648, 3.405, 10.068], [3.67, 8.75, 1.297], [3.889, 5.721, 9.708], [7.166, 8.857, 6.794], [3.728, 0.42, 9.297]], "Si": [[6.703, 0.393, 1.519], [4.377, 4.239, 2.974], [9.062, 4.1, 10.029], [5.522, 5.453, 9.973], [0.954, 7.335, 3.923], [7.985, 6.522, 8.566], [8.77, 7.015, 3.378], [2.877, 7.039, 9.194], [7.621, 9.525, 8.269], [7.749, 8.927, 5.262], [2.552, 1.529, 9.05], [9.324, 1.339, 2.174], [3.073, 1.544, 3.679]]}}, "structure_relaxed_by_dft": {"cubic_cell_side_angstrom": 10.663, "positions_angstrom": {"Al": [[6.682, 2.853, 6.79], [1.362, 0.568, 1.149], [6.563, 5.84, 2.156], [8.873, 4.505, 6.113], [9.582, 4.23, 2.744], [0.477, 3.012, 0.141], [4.823, 0.462, 7.834], [1.753, 5.13, 1.868], [3.636, 3.415, 7.211], [3.33, 4.127, 10.447], [3.416, 9.717, 5.249], [1.724, 1.191, 6.359], [4.516, 6.819, 4.503], [6.272, 2.437, 9.809], [0.006, 10.42, 4.902], [5.924, 0.572, 4.399], [6.24, 5.5, 6.608], [2.005, 8.204, 1.132], [4.88, 8.611, 2.52], [1.486, 5.679, 6.528]], "Mg": [[0.596, 3.48, 4.98], [5.225, 8.3, 7.46], [4.714, 9.561, 10.342], [9.983, 9.396, 2.207], [9.693, 1.648, 7.732], [7.249, 3.121, 3.948]], "O": [[0.604, 8.889, 3.745], [9.207, 9.578, 5.364], [3.506, 1.627, 7.01], [6.217, 6.163, 0.507], [1.275, 1.198, 8.106], [2.057, 2.072, 4.764], [8.349, 0.249, 1.427], [10.223, 6.501, 3.869], [10.154, 3.091, 9.336], [8.229, 5.583, 2.697], [3.903, 5.246, 4.113], [8.623, 0.067, 8.314], [6.077, 1.137, 0.242], [9.802, 4.214, 0.84], [4.022, 8.146, 9.024], [4.132, 0.423, 4.304], [3.529, 4.699, 1.617], [2.426, 0.808, 2.432], [5.972, 4.281, 2.694], [3.894, 8.456, 4.097], [10.573, 1.637, 1.18], [2.37, 4.175, 6.362], [8.947, 5.639, 9.483], [8.091, 8.081, 8.981], [1.781, 10.21, 5.614], [1.655, 6.89, 2.397], [6.323, 6.044, 8.654], [6.605, 9.649, 4.423], [6.456, 1.827, 5.41], [4.058, 2.719, 3.216], [8.692, 8.078, 2.246], [4.46, 9.856, 6.63], [5.207, 6.823, 6.111], [8.034, 6.023, 7.028], [10.067, 0.449, 3.304], [2.146, 6.555, 7.869], [0.741, 4.203, 2.934], [6.047, 9.82, 8.766], [7.031, 4.404, 5.488], [10.627, 1.317, 5.928], [0.897, 9.571, 1.021], [5.598, 7.047, 3.01], [1.821, 6.816, 5.157], [5.989, 1.818, 8.169], [1.635, 4.337, 0.258], [3.09, 3.119, 8.959], [5.953, 9.618, 1.536], [8.386, 3.122, 7.2], [5.172, 3.838, 10.25], [1.87, 7.209, 10.405], [9.3, 3.833, 4.487], [8.577, 2.709, 2.473], [7.878, 7.386, 4.691], [1.866, 1.702, 10.545], [5.27, 4.074, 7.188], [6.416, 1.238, 2.872], [10.572, 4.955, 6.39], [7.621, 3.457, 10.052], [3.65, 8.726, 1.27], [3.881, 5.714, 9.703], [7.173, 8.849, 6.811], [3.725, 0.417, 9.289]], "Si": [[6.693, 0.401, 1.525], [4.379, 4.251, 2.965], [9.058, 4.11, 10.027], [5.515, 5.443, 9.958], [0.96, 7.33, 3.915], [7.991, 6.528, 8.567], [8.762, 7.003, 3.387], [2.88, 7.028, 9.181], [7.617, 9.532, 8.283], [7.771, 8.915, 5.282], [2.545, 1.526, 9.039], [9.315, 1.34, 2.194], [3.083, 1.542, 3.665]]}}, "run_times": ["melt and quench on the learned potential PET-MAD-S 1.6 (with VASP's single points, to correct its pressure), 6 runs (99 to 101 atoms): 5,189 to 6,535 s each on 4 vCPUs (AMD EPYC).", "r²SCAN+rVV10 relaxation in VASP, 6 runs (99 to 101 atoms): 257 to 438 s each on 16 vCPUs (AMD EPYC).", "r²SCAN response to a field in VASP, 4 runs (99 to 101 atoms): 826 to 1,181 s each on 16 vCPUs (AMD EPYC).", "r²SCAN+rVV10 force constants in VASP, 4 runs (99 to 101 atoms): 347 to 643 s each on 16 vCPUs (AMD EPYC, Intel Xeon).", "r²SCAN+rVV10 elastic constants in VASP, 6 runs (99 to 101 atoms): 704 to 1,426 s each on 16 vCPUs (AMD EPYC, Intel Xeon).", "HSE06 levels in VASP, 4 runs (99 to 101 atoms): 85 to 158 s each on 16 vCPUs (AMD EPYC, Intel Xeon).", "r²SCAN optical spectrum in VASP, 4 runs (99 to 101 atoms): 387 to 608 s each on 16 vCPUs (AMD EPYC, Intel Xeon)."]}